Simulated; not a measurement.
{"material": "amorphous Ta₈₈Si₁₂ oxide", "nominal_atomic_percent": {"O": 70.93, "Si": 3.49, "Ta": 25.58}, "how_its_cells_were_made": "The learned potential PET-MAD-S 1.6 cooled 6 melts of about 102 atoms (starting temperature 4200 to 4500 K) at 92 to 99 K/ps, with its pressure corrected to DFT's, to 45% of their starting temperature, and then to 300 K in a few ps. VASP, in r²SCAN+rVV10 without spin, then relaxed each glass's atoms and volume at 0 K. Springs kept the hot anions from pairing. So fast a quench leaves more disorder than a real glass has, and the composition may really crystallise or unmix.", "cell": "Number 1 of 6. One cell's values scatter about the glass's.", "atoms_in_the_cell": {"O": 71, "Si": 3, "Ta": 26}, "structure": {"method": "A learned potential's quench, last relaxed in r²SCAN+rVV10 by our DFT code.", "cubic_cell_side_angstrom": 11.209, "positions_angstrom": {"O": [[11.03, 10.67, 1.64], [2.34, 1.18, 2.18], [7.65, 9.97, 5.62], [11.01, 10.69, 6.72], [5.67, 5.31, 6.14], [6.88, 8.21, 8.89], [9.35, 0.7, 4.44], [9.01, 0.1, 10.75], [0.18, 5.14, 3.75], [1.97, 4.24, 6.59], [1.43, 9.29, 11.2], [3.19, 11.02, 5.35], [4.08, 3.94, 8.25], [1.02, 6.39, 8.57], [7.32, 1.29, 9.42], [9.06, 3.66, 4.4], [5.49, 11.11, 10.25], [7.19, 4.9, 1.79], [0.62, 4.33, 1.23], [8.63, 9.14, 2.87], [2.77, 0.13, 10.73], [8.78, 5.11, 11.01], [9.88, 9.09, 5.01], [3.09, 7.58, 9.79], [5.05, 0.62, 3.91], [9.56, 6.13, 2.07], [8.51, 0.7, 1.88], [2.26, 6.26, 2.07], [10.64, 4.81, 6.56], [9.85, 2.96, 10.03], [6.27, 0.11, 7.37], [4.83, 9.39, 8.3], [2.69, 6.85, 6.21], [1.54, 2.79, 8.93], [5.69, 1.49, 1.12], [5.08, 3.73, 3.31], [9.65, 8.98, 11.06], [5.1, 8.62, 11.08], [6.6, 7.68, 3.42], [5.27, 9.7, 2.5], [9.49, 3.14, 1.51], [6.93, 3.63, 8.09], [6.76, 2.25, 5.8], [8.96, 1.25, 7.11], [1.6, 1.38, 6.64], [8.66, 6.63, 4.94], [4.14, 5.97, 4.19], [1.3, 9.29, 5.15], [2.55, 3.82, 3.01], [2.55, 9.88, 2.49], [4.87, 6.78, 1.72], [11.18, 8.78, 8.95], [4.26, 8.66, 4.79], [4.01, 2.57, 5.77], [11.09, 2.24, 3.33], [7.45, 2.8, 0.12], [0.39, 6.79, 0.15], [6.39, 8.02, 6.11], [0.76, 1.71, 0.43], [8.61, 9.92, 7.99], [7.55, 7.32, 0.8], [4.65, 6.81, 7.71], [7.21, 10.01, 0.73], [3.87, 1.33, 8.33], [2.4, 10.15, 8.12], [7.13, 2.46, 3.17], [0.04, 7.02, 5.62], [0.21, 7.79, 3.13], [11.15, 0.25, 9.28], [4.56, 4.21, 0.97], [5.73, 5.88, 9.73]], "Si": [[8.92, 3.51, 0.03], [8.27, 5.92, 1.13], [0.11, 8.34, 4.65]], "Ta": [[9.16, 10.13, 1.36], [9.34, 10.91, 5.98], [4.56, 6.96, 5.71], [9.08, 2.16, 3.12], [1.15, 5.93, 6.82], [2.8, 2.71, 7.27], [5.42, 2.3, 4.55], [5.56, 4.94, 8.01], [9.84, 10.02, 9.47], [3.88, 10.98, 9.27], [6.66, 9.42, 7.47], [6.1, 3.32, 1.6], [5.03, 7.64, 9.48], [9.95, 5.2, 4.9], [3.81, 5.3, 2.46], [6.01, 8.24, 1.51], [1.66, 10.88, 1.13], [0.33, 6.13, 1.98], [0.23, 1.97, 9.9], [1.74, 10.68, 6.48], [1.24, 2.79, 2.22], [7.91, 8.29, 4.52], [1.23, 7.81, 10.06], [6.97, 0.61, 11.21], [7.24, 1.76, 7.64], [3.94, 10.19, 3.75]]}}, "density": {"method": "The volume that VASP's r²SCAN+rVV10 gave after the learned potential's quench.", "known_error": "It was 4% from the measured density (root mean square) in 45 oxide glasses and dense films.", "g_per_cm3": 6.99}, "thermal_conductivity": {"method": "Calculated by the harmonic theory of Allen and Feldman, in r²SCAN+rVV10 without spin, by our plane-wave PAW DFT code. That relaxed the cell's atoms again at its volume, to 0.003 eV/Å, and found its force constants by perturbation theory, at 500 eV and Γ. They were interpolated to 4×4×4 wavevectors, with the long-ranged forces of the Born charges. A mode's diffusivity sums its couplings to the others by the heat flux, and we gave that sum's delta function a Gaussian's standard deviation of 1.1 meV, which is four spacings of the lower half of the modes. The modes have Bose–Einstein statistics, and the structure is frozen at every temperature. Anharmonicity, the long free paths of sound waves, any electrons' heat and a film's interfaces are left out.", "known_error": "It usually reads low, and it failed its check on films. For about 55 bulk oxide glasses at room temperature, it gave a median 0.8 of the measured value, and 0.65 to 1.1 for eight in ten. About a quarter of those were measured as diffusivities, which we multiplied by our own heat capacities. For 19 oxide and nitride films the median was 0.8 too, but that range was 0.5 to 1.6, and it predicted the changes between one laboratory's films no better than assuming none. In–Zn and In–Ga–Zn oxides read 0.45 to 0.75, and no oxide of Hf or Zr could be checked. Other temperatures are nearly unchecked, and the cold values can be much lower still, as Si₃N₄'s was at 100 K.", "cautions": ["Some of these results are doubtful; see the notes after them."], "at_300_k_w_per_m_k": 0.663, "along_x_y_and_z_at_300_k_w_per_m_k": [0.669, 0.698, 0.623], "by_temperature_w_per_m_k": {"100 K": 0.361, "150 K": 0.478, "200 K": 0.559, "250 K": 0.619, "300 K": 0.663, "400 K": 0.724, "500 K": 0.76, "600 K": 0.784}, "notes_on_the_results": {"cautions": ["In this cell, some interpolated modes away from Γ are imaginary, and are left out."]}}, "dielectric_response": {"method": "Perturbation theory in r²SCAN+rVV10 by our DFT code, on a shifted 2×2×2 mesh, with the ions' part from the harmonic modes at Γ. One soft mode can dominate that part in a cell.", "known_error": "These weren't themselves checked against measurements. In 356 oxide cells both constants were a median 2% above those of a method in VASP, whose static constant erred by about 25% against measured oxides. That one was 1.6 to 1.8 times too high for five of nine films with much La or Zr, and only 0.4 to 0.6 of the four highest measured constants, those of Nb₂O₅, SrTa₂O₆, LaLuO₃ and a bismuth borate.", "electronic_dielectric_constant": 4.09, "static_dielectric_constant": 18.7, "mean_born_charges_e": {"O": -2.45, "Si": 3.83, "Ta": 6.24}}, "run_times": ["r²SCAN+rVV10 relaxation, perturbation theory with a field and Allen–Feldman sums in our DFT code (100 atoms): 734 s on 16 vCPUs (AMD EPYC)."]}